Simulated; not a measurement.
{"formula": "Y6PdP2Se3", "space_group": "C2/m", "property": "orbital make-up of the electronic states", "method": {"name": "r²SCAN, with Löwdin's projections of the states", "program": "our DFT code", "known_error": "In our tests on 61 crystals, our DFT code and VASP agreed within 0.05 eV on a centre and 1 point on a share nine times in ten, but another choice of orbitals often changes a share by 10 to 60% of itself, and typically moves a centre by 0.1 eV, or by 0.3 for an early metal's d and 0.7 for a metal's p."}, "notes": ["Our DFT code projects the states on free atoms' orbitals, made orthogonal by Löwdin's method, and our own script averages over energy, so counts and shares are approximate.", "A shell's centre is the mean energy of the middle 80% of its filled states, over all its element's atoms, and its marks are the means around their 10% and 90% points. Its count includes its share of the bonds, so a formally empty shell has one too.", "Energies are from the Fermi level, and states are counted down to −12 eV, or −17 for Y 4d, P 3p and Se 4p. A shell may have gaps between its marks, so its centre is a mean and needn't be a level. Weight in a distant band can pull a mark far out, and the centre too.", "Densities of states are of both spins, and are converged to about 5%, except beside narrow peaks and in dips. Those at the Fermi level are averaged over about 0.1 eV, so beside a steep edge they take in its tail.", "The rest of the states lies in shells that aren't named, such as most elements' outer s, or in no orbital, as between the atoms. Most metals' empty p shells aren't projected on, so their neighbours' counts and shares take in part of that weight.", "The d shell of Y is wide enough to take in part of the neighbours' states, so its weight in the filled states and at the Fermi level can be too high.", "These states are calculated without spin–orbit coupling, which would split Se 4p."], "values": {"filled_shells": {"Y 4d": {"electrons_per_atom": 2.0, "centre_eV": null, "lower_mark_eV": null, "upper_mark_eV": -0.3}, "Pd 4d": {"electrons_per_atom": 9.3, "centre_eV": -3.64, "lower_mark_eV": -4.2, "upper_mark_eV": -3.1}, "P 3p": {"electrons_per_atom": 4.0, "centre_eV": -3.25, "lower_mark_eV": -4.5, "upper_mark_eV": -2.5}, "Se 4p": {"electrons_per_atom": 4.7, "centre_eV": -4.64, "lower_mark_eV": -5.6, "upper_mark_eV": -3.3}}, "states_at_the_fermi_level_per_eV_per_atom": 0.48, "mean_states_per_eV_per_atom_in_ranges_from_the_fermi_level": {"−1.5 to 0 eV": 0.22, "−0.3 to 0 eV": 0.43, "0 to 0.3 eV": 0.47, "0 to 1.5 eV": 0.48}, "shares_at_the_fermi_level_percent": {"Y 4d": 78, "Se 4p": 4, "P 3p": 2, "Pd 4d": 2, "the rest": 14}, "states_at_the_fermi_level_per_eV_per_atom_of_its_element": {"Y 4d": 0.75, "Pd 4d": 0.1, "P 3p": 0.07, "Se 4p": 0.075}}, "structure": {"cell": {"a": 17.822, "b": 4.018, "c": 8.191, "beta": 103.8}, "sites": [["Y", "4i", 0.1666, 0, 0.0968], ["Y", "4i", 0.1717, 0, 0.5717], ["Y", "4i", 0.4955, 0, 0.7573], ["Pd", "2a", 0, 0, 0], ["P", "4i", 0.3328, 0, 0.6655], ["Se", "2c", 0, 0, 0.5], ["Se", "4i", 0.3325, 0, 0.1684]], "relaxed_in": "r²SCAN", "starting_structure": "a calculated one from the Alexandria database"}, "ground_state": {"method": "r²SCAN", "program": "our DFT code", "energy_above_hull_meV_per_atom": 46, "magnetic_order": "none"}, "notes_on_the_results": {"notes": ["Part of Y 4d lies far down, among the s bands, which pull its lower mark down to −8.8 eV, and can pull its centre too, which comes out at −3.22 eV, so neither is given as a value.", "Within 1.5 eV of the Fermi level the density of states, per eV and atom and averaged over about 0.1 eV, is highest (0.54) at +1.35 eV. Unaveraged, it is under 0.002, as in a gap or a very light band, from about −2.03 to −1.08 eV."]}, "run_times": {"this_property": ["Our DFT code, r²SCAN single point with density of states (12 atoms, 405 k-points, 2,601-point k-mesh for the density of states): 93 s on 16 vCPUs (AMD EPYC)."]}}